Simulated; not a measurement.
{"formula": "CaSi2B2O8", "space_group": "P-1", "property": "surface energy and band edges", "of": {"face": "(0 0 1)", "termination": "O, with 2 O at 1.34 Å beneath it as cut"}, "method": {"name": "r²SCAN on a slab, with HSE06 for the band edges that are marked so", "program": "dft", "known_error": "In our tests on ten faces, ionisation energies were on average 0.4 eV off in HSE06 and 0.8 in r²SCAN, and up to 1.1 and 1.7 too low (MgO), and seven faces' affinities 0.3 and 0.4 eV off on average, and up to 0.9 and 1.2; the surface energy is untested."}, "notes": ["The band edges are the crystal's own, and leave out the face's states in the gap.", "The cut isn't flat, but goes round some atoms.", "The cut breaks 18.8 Ca–O (2.53 to 2.71 Å), 6.3 B–O (1.66 Å) and 6.3 Si–O (1.92 Å) bonds per nm², for the two new faces together.", "The slab is bare and stoichiometric. A learned potential (PET-OMat) chose its cut and starting positions, from which r²SCAN relaxed it, with its middle held. A reconstruction may have been missed.", "The remaining notes are on the crystal's structure and ground state.", "The gap in r²SCAN is typically 20 to 30% too narrow, by our tests."], "caution": "Some of these results are doubtful; see the notes after them.", "structure": {"cell": {"a": 5.65, "b": 5.676, "c": 7.011, "alpha": 104.13, "beta": 90.91, "gamma": 95.82}, "sites": [["Ca", "2i", 0.0822, 0.3171, 0.2211], ["Si", "2i", 0.3152, 0.8254, 0.5109], ["Si", "2i", 0.4344, 0.9054, 0.1564], ["B", "2i", 0.0576, 0.2036, 0.7691], ["B", "2i", 0.3829, 0.5268, 0.7759], ["O", "2i", 0.0406, 0.7621, 0.4113], ["O", "2i", 0.1295, 0.8798, 0.109], ["O", "2i", 0.1906, 0.4353, 0.8792], ["O", "2i", 0.2422, 0.0202, 0.7376], ["O", "2i", 0.3014, 0.5797, 0.6021], ["O", "2i", 0.3873, 0.074, 0.3947], ["O", "2i", 0.4276, 0.6434, 0.2571], ["O", "2i", 0.4897, 0.2103, 0.0829]], "relaxed_in": "r²SCAN", "starting_structure": "a calculated one from the Materials Cloud three-dimensional crystals database, as copied in the data set Massive Atomic Diversity", "slab": {"atoms": 78, "thickness_A": 20.4, "surface_cell": {"a": 5.65, "b": 5.68, "gamma": 95.8}}}, "values": {"surface_energy_J_per_m2": 1.2, "ionisation_energy_eV": 8.21, "electron_affinity_eV": 1.47, "ionisation_energy_hse06_eV": 9.03, "electron_affinity_hse06_eV": 1.01, "gap_at_face_eV": 5.16, "filled_surface_states_above_valence_top_eV": 0.41, "empty_surface_states_below_conduction_bottom_eV": 1.17, "tensile_surface_stress_averaged_over_directions_N_per_m": 3.7, "outer_atoms_move_out_from_slab_middle_A": {"O": -1.07}}, "ground_state": {"method": "r²SCAN", "program": "dft", "energy_above_hull_meV_per_atom": 159, "magnetic_order": "none"}, "notes_on_the_results": {"notes": ["Relaxing forms new B–O bonds of 1.56 Å in place of severed ones.", "It moves O atoms by up to 2.1 Å, so the values are of a face that has rearranged, and may no longer end as it was cut.", "The face's states suggest that broken Si–O and B–O bonds are left dangling, and a face that rebonds can have a far lower energy and other band edges.", "The gap is wider than any in our tests, so the band edges may be off by more than in those.", "Another cut of this face gives 1.17 J/m².", "The remaining notes are on the crystal's structure and ground state.", "The crystal lies 159 meV per atom above another structure of this formula, a measured one (COD 9011472) in space group Pnma."]}, "run_times": {"this_property": ["The learned potential PET-OMat, first guess at the structure, which DFT may not use (26 atoms): 10 s on 4 vCPUs (AMD EPYC).", "The learned potential PET-OMat, screening and relaxations of candidate slabs, 4 runs: from 4.1 min (at most 128 atoms, 1 face) to 21 min (at most 128 atoms, 14 faces) on 16 vCPUs (AMD EPYC), summing to 37 min.", "r²SCAN relaxation in a fixed cell, 8 runs (9 k-points, cell with vacuum): from 15 s (52 atoms, 7 steps) to 60 s (130 atoms, 8 steps) on 16 vCPUs (AMD EPYC), summing to 4.2 min.", "r²SCAN single point, 14 runs: from 6 s (26 atoms, 60 k-points) to 40 s (130 atoms, 9 k-points, cell with vacuum) on 16 vCPUs, summing to 4.1 min.", "r²SCAN single point (26 atoms, 54 k-points): 13 s on 4 vCPUs (AMD EPYC).", "r²SCAN single point with band energies, 4 runs (cell with vacuum): from 54 s (78 atoms, 12 k-points, bands at 29 k-points) to 95 s (130 atoms, 9 k-points, bands at 20 k-points) on 16 vCPUs (AMD EPYC), summing to 4.7 min.", "r²SCAN single point with band energies, 2 runs (26 atoms, bands at 1 k-point): 11 s (30 k-points) and 14 s (40 k-points) on 4 vCPUs (AMD EPYC).", "HSE06 single point with band energies (26 atoms, 30 k-points, bands at 6 k-points): 21 s on 16 vCPUs (AMD EPYC).", "HSE06 single point, 4 runs (cell with vacuum): from 39 s (52 atoms, 9 k-points) to 62 s (78 atoms, 4 k-points) on 16 vCPUs (AMD EPYC), summing to 3.2 min.", "Together these used 14 vCPU-hours.", "These runs were for 4 cuts of its faces together."]}}